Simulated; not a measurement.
{"formula": "C8H8DyNO9", "space_group": "P-1", "property": "surface energy and band edges", "of": {"face": "(1 0 0)", "termination": "H (out of HO), with H at 0.15 Å, H at 0.48 Å, O (out of HO) at 0.68 Å and CH at 0.96 Å beneath it as cut"}, "method": {"name": "r²SCAN+rVV10 on a slab, with HSE06 for the band edges that are marked so", "program": "our DFT code", "known_error": "In our tests on ten faces, ionisation energies were on average 0.4 eV off in HSE06 and 0.8 in r²SCAN, and up to 1.1 and 1.7 too low (MgO), and seven faces' affinities 0.3 and 0.4 eV off on average, and up to 0.9 and 1.2; the surface energy is untested."}, "notes": ["Layers, chains or molecules can stay where the learned potential left them, with forces under the limit, so the outer atoms' moves are unsure.", "The cut isn't flat, but goes round some atoms.", "The cut breaks only hydrogen bonds, 4.6 H···O (1.76 to 1.77 Å) per nm², for the two new faces together.", "The band edges leave out the 4f levels of Dy, which may really lie in the gap and set the ionisation energy or the affinity.", "The slab is bare and stoichiometric. A learned potential (PET-OMat) chose its cut and starting positions, from which r²SCAN+rVV10 relaxed it, with its middle held. A reconstruction may have been missed.", "The remaining notes are on the crystal's structure and ground state.", "Dy is calculated as trivalent, with its 4f electrons held in the core, so their moment and levels are left out. Its PAW file is pslibrary's, regenerated with an added f projector that was set by agreement with VASP.", "The gap in r²SCAN+rVV10 is usually too narrow, but the 4f levels that are left out, above all Pr's and Tb's, can really lie inside a wide gap, and make the real one narrower still."], "structure": {"cell": {"a": 6.383, "b": 9.521, "c": 9.585, "alpha": 72.32, "beta": 78.04, "gamma": 80.44}, "sites": [["N", "2i", 0.2311, 0.0539, 0.4556], ["H", "2i", 0.058, 0.3545, 0.7105], ["H", "2i", 0.0186, 0.4046, 0.3397], ["H", "2i", 0.0342, 0.248, 0.8666], ["H", "2i", 0.1008, 0.3344, 0.0998], ["H", "2i", 0.1163, 0.2111, 0.5677], ["H", "2i", 0.2654, 0.9817, 0.555], ["H", "2i", 0.2747, 1.0053, 0.8047], ["H", "2i", 0.298, 0.8402, 0.8175], ["Dy", "2i", 0.4111, 0.7116, 0.2004], ["C", "2i", 0.091, 0.2955, 0.3342], ["C", "2i", 0.1374, 0.2549, 0.2023], ["C", "2i", 0.143, 0.1912, 0.4599], ["C", "2i", 0.2258, 0.1132, 0.1977], ["C", "2i", 0.272, 0.0046, 0.331], ["C", "2i", 0.2668, 0.0742, 0.0562], ["C", "2i", 0.382, 0.4828, 0.5178], ["C", "2i", 0.4462, 0.5597, 0.9394], ["O", "2i", 0.0514, 0.6944, 0.2095], ["O", "2i", 0.262, 0.5535, 0.4265], ["O", "2i", 0.2642, 0.9376, 0.7495], ["O", "2i", 0.2787, 0.1806, 0.9355], ["O", "2i", 0.2863, 0.9416, 0.055], ["O", "2i", 0.3292, 0.3853, 0.6373], ["O", "2i", 0.3476, 0.871, 0.3451], ["O", "2i", 0.3806, 0.6825, 0.9659], ["O", "2i", 0.4333, 0.5249, 0.8261]], "relaxed_in": "r²SCAN+rVV10", "starting_structure": "a measured one from the Crystallography Open Database", "slab": {"atoms": 162, "thickness_A": 18.6, "surface_cell": {"a": 9.59, "b": 9.52, "gamma": 107.7}}}, "values": {"surface_energy_J_per_m2": 0.21, "cleavage_energy_meV_per_A2": 25.6, "ionisation_energy_eV": 5.73, "electron_affinity_eV": 2.7, "ionisation_energy_hse06_eV": 6.15, "electron_affinity_hse06_eV": 2.3, "gap_at_face_eV": 3.03, "tensile_surface_stress_averaged_over_directions_N_per_m": 0.2, "outer_atoms_move_out_from_slab_middle_A": {"H": -0.24}}, "ground_state": {"method": "r²SCAN+rVV10", "program": "our DFT code", "energy_above_hull_meV_per_atom": 113, "magnetic_order_without_4f_moments": "none"}, "run_times": {"this_property": ["The learned potential PET-OMat, first guess at the structure, which DFT may not use (54 atoms): 14 s on 4 vCPUs (Intel Xeon).", "The learned potential PET-OMat, screening and relaxations of candidate slabs, 4 runs: from 6.2 min (at most 128 atoms, 1 face) to 19 min (at most 128 atoms, 8 faces) on 16 vCPUs, summing to 50 min.", "Our DFT code, r²SCAN+rVV10 relaxation in a fixed cell, 7 runs (cell with vacuum): from 77 s (108 atoms, 4 k-points, 11 steps) to 4.6 min (162 atoms, 16 k-points, 11 steps) on 16 vCPUs (Intel Xeon), summing to 18 min.", "Our DFT code, r²SCAN+rVV10 single point, 12 runs: from 17 s (54 atoms, 30 k-points) to 7.5 min (162 atoms, 36 k-points, cell with vacuum) on 16 vCPUs (Intel Xeon), summing to 18 min.", "Our DFT code, r²SCAN+rVV10 single point with band energies, 4 runs: from 8 s (54 atoms, 12 k-points, bands at 1 k-point) to 2.5 min (162 atoms, 6 k-points, bands at 14 k-points, cell with vacuum) on 16 vCPUs (Intel Xeon), summing to 5.0 min.", "Our DFT code, HSE06 single point with band energies (54 atoms, 12 k-points, bands at 2 k-points): 5.2 min on 16 vCPUs (Intel Xeon).", "Our DFT code, HSE06 single point, 3 runs (108 atoms, cell with vacuum): from 21 min (4 k-points) to 56 min (6 k-points) on 32 vCPUs, summing to 1.8 h.", "Together these used 82 vCPU-hours.", "These runs were for 3 cuts of its faces together."]}}